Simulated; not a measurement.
{"title": "The resistivity that dilute Cu adds to Al3Ti", "method": "Plane-wave PAW DFT in our DFT code, at 570 eV with a Fermi–Dirac smearing of 0.1 eV. In a small cell of 64 sites, r²SCAN relaxed each defect from one or more shaken starts with no symmetry, and the lowest end was searched for lower electronic and magnetic states in each functional but LAK, which is run without spin, and only where r²SCAN finds no moment. A moment that gains under 0.01 eV is dropped. That form, and up to two within 0.2 eV of it, were then relaxed with their symmetry held in a large cell of 256 sites at the crystal's own lattice, which chose between them. The resistivity is that of a lone defect in the infinite metal, to all orders in the large cell's self-consistent potential (on 4×4×4 k-points), and is averaged over its equivalent sites and orientations. One at.% is one defect for each 100 of the crystal's atoms. PBEsol, RPBE and LAK take the same structure, scaled to their own volume of the crystal. It's the cold, dilute limit, with no phonons, clusters or Kondo effect, and with no spin–orbit coupling unless that is named.", "our tests": "In our r²SCAN tests on about ten symmetric defects in six good metals, a denser mesh or a smearing of 0.04 eV changed the resistivity by at most 2%, and a cell of half the size by at most 4% (or 5% for one very weak scatterer). On 28 impurities' places, about twice as many fresh starts of the same kinds found nothing lower by more than about 0.01 eV, but other kinds of start often did. The functionals' spread is no bound on the error. Where H, B, C, N, O, F, P, S, Cl or Ar stands for a host atom, it was also searched from farther off that site. That found a lower form or pair at about one site in five, as their records say. Other guests had that search only in a few roomy hosts. About 600 of the searched sites also had a wider search in VASP, which led to a still lower form or pair at about 4% of them, so some of the rest probably have one too.", "lab check": "This method passed its lab check on elemental metals. The main method differed from the measured residual resistivities of 67 solutes and vacancies, in 12 elemental metals, by 30% on average, where our limit for passing is 35%. The 6 vacancies were off by a factor of 1.6 on average (5 too high), and the 12 solutes in cobalt by a factor of 1.6 on average (11 too low). The worst was a magnetic solute, too low by a factor of 4.9 in r²SCAN, but within a quarter in three other functionals. The main method differed from 6 less certain values, among them Ru's only two, by a factor of 2.3 on average. We found no measurement for Rh, Ir or a compound.", "host": {"formula": "Al3Ti", "structure": "D022", "space group": "I4/mmm (139)", "a, b and c in r²SCAN, Å": [3.827, 3.827, 8.556]}, "defects": [{"defect": "Cu on the Ti site", "the added resistivity in the dilute limit, in µΩ·cm per at.%, as a mean over directions": {"r²SCAN": 44.0, "PBEsol": 45.0, "RPBE": 45.0, "LAK": 43.6}, "the methods' range, as % of their mean": 3, "that resistivity along each axis, in r²SCAN": {"a": 39.7, "c": 52.4}, "that resistivity from the small cell, in r²SCAN": {"relaxed": 43.9, "with the host's atoms left on their sites": 44.8}, "the relaxed defect, in r²SCAN": {"nearest atoms' distances from it, Å (and those of their sites in the perfect crystal)": ["4 Al at 2.66 (2.71)", "8 Al at 2.90 (2.87)"], "largest move of a host atom, Å": 0.05, "swelling of the crystal at a fixed number of sites, Å³, from the stress": -3.0, "Bader charge, e": -0.72, "host atoms' median Bader charges, e": {"Ti": 0.9}}, "search": {"starts": 1}}, {"defect": "Cu on the Al site 2b", "the added resistivity in the dilute limit, in µΩ·cm per at.%, as a mean over directions": {"r²SCAN": 8.02, "PBEsol": 7.95, "RPBE": 7.97, "LAK": 8.15}, "the methods' range, as % of their mean": 2, "that resistivity along each axis, in r²SCAN": {"a": 8.03, "c": 8.02}, "that resistivity from the small cell, in r²SCAN": {"relaxed": 7.93, "with the host's atoms left on their sites": 7.78}, "the relaxed defect, in r²SCAN": {"nearest atoms' distances from it, Å (and those of their sites in the perfect crystal)": ["4 Ti at 2.73 (2.71)", "8 Al at 2.82 (2.87)"], "largest move of a host atom, Å": 0.05, "swelling of the crystal at a fixed number of sites, Å³, from the stress": -2.0, "Bader charge, e": -0.84, "host atoms' median Bader charges, e": {"Ti": 0.9}}, "search": {"starts": 1}}, {"defect": "Cu on the Al site 4d", "the added resistivity in the dilute limit, in µΩ·cm per at.%, as a mean over directions": {"r²SCAN": 5.82, "PBEsol": 5.8, "RPBE": 5.78, "LAK": 5.71}, "the methods' range, as % of their mean": 2, "that resistivity along each axis, in r²SCAN": {"a": 5.39, "c": 6.68}, "that resistivity from the small cell, in r²SCAN": {"relaxed": 6.38, "with the host's atoms left on their sites": 9.67}, "the relaxed defect, in r²SCAN": {"nearest atoms' distances from it, Å (and those of their sites in the perfect crystal)": ["4 Al at 2.63 (2.71)", "4 Al at 2.78 (2.87)", "4 Ti at 2.89 (2.87)"], "largest move of a host atom, Å": 0.09, "swelling of the crystal at a fixed number of sites, Å³, from the stress": -3.2, "Bader charge, e": -1.2, "host atoms' median Bader charges, e": {"Ti": 0.9}}, "search": {"starts": 1}}], "where it sits": {"about": "Each place's energy over the lowest one's, in eV, with any host atom that it replaces returned to the crystal. Vibrations are left out, and this doesn't say how much dissolves. The energies depend on the host's chemical potentials, and are given at the two outer bounds, where one of its own point defects costs nothing. A compound that forms a second phase first can stop an eV or more short of either. A functional is left out if those defects lack it, or if in it they would form by themselves. A place that is lowest at both bounds is lowest at any composition, and otherwise these don't settle it.", "at the bound that is rich in Al": {"on the Ti site": {"r²SCAN": 0.0, "PBEsol": 0.0, "RPBE": 0.0}, "on the Al site 2b": {"r²SCAN": 1.45, "PBEsol": 1.35, "RPBE": 1.3}, "on the Al site 4d": {"r²SCAN": 1.07, "PBEsol": 0.96, "RPBE": 0.97}}, "at the bound that is rich in Ti": {"on the Ti site": {"r²SCAN": 1.58, "PBEsol": 1.53, "RPBE": 1.43}, "on the Al site 2b": {"r²SCAN": 0.38, "PBEsol": 0.39, "RPBE": 0.33}, "on the Al site 4d": {"r²SCAN": 0.0, "PBEsol": 0.0, "RPBE": 0.0}}, "halfway between those": {"on the Ti site": {"r²SCAN": 0.25, "PBEsol": 0.29, "RPBE": 0.23}, "on the Al site 2b": {"r²SCAN": 0.38, "PBEsol": 0.39, "RPBE": 0.33}, "on the Al site 4d": {"r²SCAN": 0.0, "PBEsol": 0.0, "RPBE": 0.0}}}, "series": ["The resistivity of Cu in place of an atom in conductors for wiring", "The resistivity of foreign atoms on the Ti site of Al3Ti", "The resistivity of foreign atoms on the Al site 2b of Al3Ti", "The resistivity of foreign atoms on the Al site 4d of Al3Ti"], "structures, in r²SCAN": {"crystal": {"primitive vectors, Å": [[0.0, -3.8266, 0.0], [-3.8266, 0.0, 0.0], [1.9133, -1.9133, -4.2779]], "atoms, Å": ["Ti 0 0 0", "Al -1.9133 -1.9133 0", "Al -1.9133 -3.8266 -2.139", "Al 0 -1.9133 -2.139"], "supercell, in primitive vectors": [[2, -2, -4], [-3, -1, -2], [1, 3, -2]]}, "Cu on the Ti site": {"place in the crystal, Å": [0.0, 0.0, 0.0], "nearest atoms, from there": ["Cu 0 0 0", "Al -1.879 -1.879 0", "Al 1.879 1.879 0", "Al -1.879 1.879 0", "Al 1.879 -1.879 0", "Al -1.953 0 2.146", "Al 0 -1.953 -2.146", "Al 0 1.953 2.146", "Al 1.953 0 -2.146", "Al -1.953 0 -2.146", "Al 0 1.953 -2.146", "Al 0 -1.953 2.146", "Al 1.953 0 2.146", "Ti 0 -3.847 0", "Ti 0 3.847 0", "Ti 3.847 0 0", "Ti -3.847 0 0", "Al 0 0 4.254", "Al 0 0 -4.254"]}, "Cu on the Al site 2b": {"place in the crystal, Å": [-1.913, -1.913, 0.0], "nearest atoms, from there": ["Cu 0 0 0", "Ti 1.933 -1.933 0", "Ti -1.933 -1.933 0", "Ti 1.933 1.933 0", "Ti -1.933 1.933 0", "Al 0 -1.892 2.091", "Al -1.892 0 2.091", "Al 0 1.892 2.091", "Al 0 -1.892 -2.091", "Al 1.892 0 -2.091", "Al 0 1.892 -2.091", "Al 1.892 0 2.091", "Al -1.892 0 -2.091", "Al 0 -3.818 0", "Al 0 3.818 0", "Al 3.818 0 0", "Al -3.818 0 0", "Ti 0 0 4.269", "Ti 0 0 -4.269"]}, "Cu on the Al site 4d": {"place in the crystal, Å": [-1.913, -3.827, -2.139], "nearest atoms, from there": ["Cu 0 0 0", "Al 1.861 -1.861 0", "Al -1.861 -1.861 0", "Al 1.861 1.861 0", "Al -1.861 1.861 0", "Al 0 -1.867 2.059", "Al -1.867 0 -2.059", "Al 1.867 0 -2.059", "Al 0 1.867 2.059", "Ti 1.937 0 2.149", "Ti -1.937 0 2.149", "Ti 0 1.937 -2.149", "Ti 0 -1.937 -2.149", "Al 0 -3.832 -0.003", "Al 0 3.832 -0.003", "Al 3.832 0 0.003", "Al -3.832 0 0.003", "Al 0 0 4.269", "Al 0 0 -4.269", "Ti -3.818 1.906 -2.137", "Ti 1.906 -3.818 2.137", "Ti -1.906 -3.818 2.137", "Ti 3.818 -1.906 -2.137", "Ti -3.818 -1.906 -2.137", "Ti 3.818 1.906 -2.137", "Ti 1.906 3.818 2.137", "Ti -1.906 3.818 2.137"]}}, "run_times": ["r²SCAN relaxation of the perfect crystal in our DFT code (4 atoms): 9 s on 8 vCPUs (AMD EPYC).", "r²SCAN relaxations from several starts, without symmetry, in our DFT code, 3 runs (64 atoms): 232 to 474 s each on 16 vCPUs (AMD EPYC, AMD EPYC 9R45, Intel Xeon).", "r²SCAN search for lower electronic states in our DFT code, 3 runs (64 atoms): 274 to 457 s each on 16 vCPUs (AMD EPYC, Intel Xeon, Intel Xeon 6975P-C).", "PBEsol stresses of the perfect crystal, for its volume, in our DFT code (4 atoms): 13 s on 8 vCPUs (AMD EPYC).", "PBEsol search for lower electronic states in our DFT code, 3 runs (64 atoms): 108 to 220 s each on 16 vCPUs (AMD EPYC, Intel Xeon).", "RPBE stresses of the perfect crystal, for its volume, in our DFT code (4 atoms): 13 s on 8 vCPUs (AMD EPYC).", "RPBE search for lower electronic states in our DFT code, 3 runs (64 atoms): 64 to 250 s each on 16 vCPUs (AMD EPYC 9755, AMD EPYC 9R45, Intel Xeon).", "r²SCAN relaxation in our DFT code, 3 runs (256 atoms): 153 to 335 s each on 16 vCPUs (AMD EPYC, Intel Xeon, Intel Xeon 6975P-C).", "r²SCAN residual resistivity in our DFT code, 9 runs (64 to 256 atoms): 38 to 1,397 s each on 16 vCPUs (AMD EPYC, AMD EPYC 9755, Intel Xeon, Intel Xeon 6975P-C).", "PBEsol residual resistivity in our DFT code, 3 runs (256 atoms): 544 to 904 s each on 16 vCPUs (AMD EPYC 9755, Intel Xeon, Intel Xeon 6975P-C).", "RPBE residual resistivity in our DFT code, 3 runs (256 atoms): 252 to 642 s each on 16 vCPUs (AMD EPYC, Intel Xeon 6975P-C).", "LAK stresses of the perfect crystal, for its volume, in our DFT code (4 atoms): 37 s on 8 vCPUs (Intel Xeon).", "LAK residual resistivity in our DFT code, 2 runs (256 atoms): 743 to 913 s each on 16 vCPUs (Intel Xeon 6975P-C, Intel Xeon Platinum 8488C).", "r²SCAN single point on the perfect supercell in our DFT code, 2 runs (64 to 256 atoms): 8 to 66 s each on 16 vCPUs (AMD EPYC).", "PBEsol single point on the perfect supercell in our DFT code (256 atoms): 54 s on 16 vCPUs (AMD EPYC).", "RPBE single point on the perfect supercell in our DFT code (256 atoms): 39 s on 16 vCPUs (AMD EPYC).", "r²SCAN stresses of the perfect crystal, for its volume, in our DFT code (4 atoms): 23 s on 8 vCPUs (AMD EPYC).", "LAK residual resistivity in our DFT code, in which at least one calculation stopped for want of memory: 370 s on 16 vCPUs (Intel Xeon 6975P-C).", "LAK residual resistivity in our DFT code (256 atoms): 41 s on one H100."]}